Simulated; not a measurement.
{"formula": "Ga2SbSe4", "space_group": "P4/nnc", "property": "point defect", "of": {"defect": "Se vacancy"}, "method": {"name": "DD-RSH-CAM supercell at one k-point, with the atoms held where r²SCAN+rVV10 left them after a search in PBEsol, and corrected for its size", "program": "VASP 6.6.1, with our DFT code for the band gap and the permittivities, and pydefect 0.10.1 for the correction", "known_error": "Seven anion vacancies' levels were 0.2 eV from measured ones on average."}, "notes": ["Charges from +2 to −4 were calculated, in a supercell of 56 atoms whose images lie 10.8 Å apart. There, at one mean-value k-point, away from Γ, VASP relaxed 23 defect structures with PBEsol, and then, with r²SCAN+rVV10, the best at each charge that the defect held. A relaxation stops, often at its first step in the second functional, once it is predicted to gain under 4 meV more in the first or 8 meV in the second, and that gain is counted. One that runs out of steps may have up to 50 meV left. The size correction (after Kumagai and Oba) uses a static permittivity of 11 to 27 by axis.", "VASP then ran DD-RSH-CAM on seven of the defect's structures and on the perfect cell, with the atoms held. Those are the states that were stable in r²SCAN or might become so, and the hybrid hasn't tested any other charge. The valence-band top is the perfect cell's highest level, moved by r²SCAN's step from its k-point to the true top, and the gap of 2.7 eV is DD-RSH-CAM's by our DFT code. These values leave out spin–orbit coupling, which narrows the ground state's gap by 0.07 eV. DD-RSH-CAM's share of exact exchange falls from 100% at short range to 12% at long range, which is the inverse of the crystal's electronic permittivity, and is half way between at 0.4 Å.", "Only the nearest neighbours are listed, so longer bonds may be left out.", "The remaining notes are on the crystal's structure and ground state.", "The gap in r²SCAN+rVV10 is typically 20 to 30% too narrow, by our tests."], "values": {"host_band_gap_eV": 2.71, "stable_charges": [2, 0, -2, -3], "transition_levels": [{"charges": "+2/0", "above_valence_band_eV": 1.14, "below_conduction_band_eV": 1.57}, {"charges": "0/-2", "above_valence_band_eV": 1.69, "below_conduction_band_eV": 1.01}, {"charges": "-2/-3", "above_valence_band_eV": 2.14, "below_conduction_band_eV": 0.56}]}, "structure": {"origin_choice": 2, "cell": {"a": 7.666, "c": 12.523}, "sites": [["Ga", "4c", 0.25, 0.75, 0.75], ["Ga", "4d", 0.25, 0.75, 0], ["Sb", "4e", 0.25, 0.25, 0.128], ["Se", "16k", 0.0746, 0.585, 0.126]], "relaxed_in": "r²SCAN+rVV10", "starting_structure": "a guess, made by putting other elements into another crystal's structure, and relaxing or resizing it with learned potentials"}, "ground_state": {"method": "r²SCAN+rVV10", "program": "our DFT code", "energy_above_hull_meV_per_atom": 0, "magnetic_order": "none"}, "notes_on_the_results": {"notes": ["As the Fermi level rises through the gap, the defect's charge goes from +2 to 0, then −2, then −3. (+2/0) lies 1.14 eV above the valence-band top and 1.57 eV below the conduction-band bottom. It takes more than one electron at once (negative U), and there the charge +1 lies 0.47 eV higher. (0/−2) lies 1.69 eV above the valence-band top and 1.01 eV below the conduction-band bottom. It takes more than one electron at once (negative U), and there the charge −1 lies 0.21 eV higher. (−2/−3) lies 2.14 eV above the valence-band top and 0.56 eV below the conduction-band bottom.", "Counting from the valence-band top, the study from r²SCAN+rVV10's energies, in HSE06's gap of 2.5 eV, has (+2/0) at 0.79 eV; (0/−2) at 1.44 eV; (−2/−3) at 1.88 eV. That puts (+2/0) 1.69 eV, (0/−2) 1.05 eV and (−2/−3) 0.60 eV below HSE06's conduction-band bottom.", "At a charge of 0, its 2 nearest Ga (at first 2.42 Å away) move about 0.25 Å inwards, and its nearest Sb (at first 2.90 Å away) moves about 0.05 Å outwards. At a charge of −2, one Sb atom nearby moves 1.0 Å towards the site, and then has 2 Se at 2.76 to 3.25 Å, 2 Ga at 2.78 to 3.13 Å and 1 Sb at 3.05 Å. At a charge of +2, one Ga atom nearby moves 1.1 Å away from the site, and then has 4 Se at 2.35 to 2.81 Å, while one other Ga atom moves 1.0 Å away from the site. At a charge of −3, with one unpaired electron and 61% of the atoms' spin on one Sb, one Sb atom nearby moves 1.5 Å towards the site, and then has 2 Ga at 2.64 to 2.85 Å and 1 Sb at 3.14 Å."]}, "run_times": {"this_property": ["Our DFT code, r²SCAN DFPT permittivity and Born charges with their ground state (28 atoms, 36 k-points, further k-points of its own for the field's response): 48 s on 16 vCPUs (Intel Xeon).", "Our DFT code, RPA@r²SCAN dielectric matrix at one q-point with its ground state (28 atoms, 1 k-point, 3,070 empty bands, 100 eV screening cutoff): 3.6 min on 16 vCPUs (Intel Xeon).", "Our DFT code, DD-RSH-CAM single point (28 atoms, 18 k-points): 6.7 min on 32 vCPUs (Intel Xeon).", "Our DFT code, DD-RSH-CAM's screened stand-in single point with band energies (28 atoms, 18 k-points, bands at 3 k-points): 6.0 min on 32 vCPUs (Intel Xeon).", "Our DFT code, r²SCAN single point (28 atoms, 18 k-points): 26 s on 4 vCPUs (Intel Xeon).", "Our DFT code, r²SCAN single point (28 atoms, 75 k-points): 8 s on 16 vCPUs (AMD EPYC).", "Our DFT code, r²SCAN single point with band energies (28 atoms, 18 k-points, bands at 24 k-points): 14 s on 16 vCPUs (AMD EPYC).", "Our DFT code, r²SCAN single point with band energies, 2 runs (28 atoms): 25 s (18 k-points, bands at 3 k-points) and 49 s (32 k-points, bands at 4 k-points) on 4 vCPUs (Intel Xeon).", "Our DFT code, HSE06 single point with band energies (28 atoms, 18 k-points, bands at 2 k-points): 3.5 min on 32 vCPUs (Intel Xeon).", "Our DFT code, r²SCAN DFPT Γ-point phonons, permittivity and Born charges with their ground state (28 atoms, 36 k-points, further k-points of its own for the field's response): 1.7 min on 16 vCPUs (AMD EPYC).", "pydefect, finite-size charge corrections, 30 runs: 2 to 3 s each on 4 vCPUs (AMD EPYC), summing to 72 s.", "Its runs, timed or not, include those on the perfect crystal, and the semilocal search for the defect's structures."]}}